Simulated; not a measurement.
{"formula": "Na3Li3Fe2F12", "space_group": "Ia-3d", "property": "infrared spectrum", "method": {"name": "r²SCAN+U (U = 2.5 eV on Fe), from the harmonic vibrations at Γ and the Born charges, with those charges from Berry phases, and with the electronic permittivity in HSE06", "program": "dft", "known_error": "In our tests of r²SCAN on 200 measured infrared and Raman lines of 41 crystals, half of the frequencies were within 1.6% and nine in ten within 7%, soft ones worst, but no intensity was compared with a measurement; none of those tests was on a magnet."}, "notes": ["In our tests HSE06's electronic permittivity was 5% below the measured one in MnO, and 7 to 25% below PBEsol+U's in four oxides.", "By symmetry, the optical modes are 3A1g + 8Eg + 14T2g, seen in Raman spectra alone; 17T1u, seen in infrared spectra alone; and 5A1u + 5A2g + 5A2u + 10Eu + 14T1g + 16T2u, seen in neither.", "Only a few kinds of bond are examined in naming a mode's motion, so it may also stretch others.", "The magnetic order has less symmetry than the atoms, and the modes are averaged over its domains, so any splitting that it causes is left out.", "The lines are at their harmonic, transverse frequencies. Stability away from Γ wasn't calculated. Intensities are areas, averaged over directions and for a mole of the formula as it's written. A relative one has the largest as 100, and is null where symmetry forbids the line. Only the main shares of the kinetic energy are given.", "The remaining notes are on the crystal's structure and ground state.", "In our tests on five chlorides and bromides, the gap in r²SCAN with a U was up to 1.5 eV too narrow. We have tested no fluoride, whose gap may be several eV too narrow.", "r²SCAN+U can choose the wrong magnetic order, or give one to a crystal that really has none."], "caution": "The crystal's structure or ground state is in some doubt; see the notes after the results.", "values": {"infrared_active_lines": 17, "strongest_line_cm-1": 480, "its_intensity_km_per_mol": 2196, "total_intensity_km_per_mol": 5232, "highest_polar_longitudinal_frequency_cm-1": 630, "lines": [{"frequency_cm-1": 67, "symmetry": "A2u", "relative_intensity": null, "raman_active": false, "kinetic_energy": "F 62%, Fe 29%"}, {"frequency_cm-1": 70, "symmetry": "T1u", "relative_intensity": 0, "raman_active": false, "kinetic_energy": "F 47%, Fe 33%, Na 18%"}, {"frequency_cm-1": 78, "symmetry": "T1u", "relative_intensity": 0, "raman_active": false, "kinetic_energy": "F 64%, Fe 28%"}, {"frequency_cm-1": 83, "symmetry": "T2u", "relative_intensity": null, "raman_active": false, "kinetic_energy": "F 43%, Fe 39%"}, {"frequency_cm-1": 101, "symmetry": "T2g", "relative_intensity": null, "raman_active": true, "kinetic_energy": "F 93%"}, {"frequency_cm-1": 103, "symmetry": "Eu", "relative_intensity": null, "raman_active": false, "kinetic_energy": "F 56%, Fe 35%"}, {"frequency_cm-1": 105, "symmetry": "T1g", "relative_intensity": null, "raman_active": false, "kinetic_energy": "F 82%, Na 16%"}, {"frequency_cm-1": 109, "symmetry": "Eg", "relative_intensity": null, "raman_active": true, "kinetic_energy": "F 76%, Na 18%"}, {"frequency_cm-1": 111, "symmetry": "T2u", "relative_intensity": null, "raman_active": false, "kinetic_energy": "Fe 36%, F 33%, Na 30%"}, {"frequency_cm-1": 112, "symmetry": "T2g", "relative_intensity": null, "raman_active": true, "kinetic_energy": "F 93%"}, {"frequency_cm-1": 129, "symmetry": "T1g", "relative_intensity": null, "raman_active": false, "kinetic_energy": "F 84%"}, {"frequency_cm-1": 130, "symmetry": "T2u", "relative_intensity": null, "raman_active": false, "kinetic_energy": "Na 54%, F 34%"}, {"frequency_cm-1": 133, "symmetry": "A1u", "relative_intensity": null, "raman_active": false, "kinetic_energy": "F 60%, Fe 40%"}, {"frequency_cm-1": 133, "symmetry": "T1u", "relative_intensity": 6, "raman_active": false, "kinetic_energy": "Na 66%, F 29%"}, {"frequency_cm-1": 133, "symmetry": "A2g", "relative_intensity": null, "raman_active": false, "kinetic_energy": "F 83%, Na 17%"}, {"frequency_cm-1": 135, "symmetry": "T2g", "relative_intensity": null, "raman_active": true, "kinetic_energy": "Na 95%"}, {"frequency_cm-1": 135, "symmetry": "T1g", "relative_intensity": null, "raman_active": false, "kinetic_energy": "F 59%, Na 39%"}, {"frequency_cm-1": 138, "symmetry": "T2u", "relative_intensity": null, "raman_active": false, "kinetic_energy": "F 51%, Fe 45%"}, {"frequency_cm-1": 140, "symmetry": "T1g", "relative_intensity": null, "raman_active": false, "kinetic_energy": "Na 94%"}, {"frequency_cm-1": 147, "symmetry": "T2u", "relative_intensity": null, "raman_active": false, "kinetic_energy": "F 74%, Na 21%"}, {"frequency_cm-1": 147, "symmetry": "Eu", "relative_intensity": null, "raman_active": false, "kinetic_energy": "Fe 50%, F 48%"}, {"frequency_cm-1": 152, "symmetry": "T1u", "relative_intensity": 7, "raman_active": false, "kinetic_energy": "Na 76%, F 17%"}, {"frequency_cm-1": 152, "symmetry": "T2g", "relative_intensity": null, "raman_active": true, "kinetic_energy": "F 92%"}, {"frequency_cm-1": 159, "symmetry": "A2u", "relative_intensity": null, "raman_active": false, "kinetic_energy": "F 76%, Na 24%"}, {"frequency_cm-1": 163, "symmetry": "T1u", "relative_intensity": 5, "raman_active": false, "kinetic_energy": "F 48%, Na 45%"}, {"frequency_cm-1": 164, "symmetry": "A1g", "relative_intensity": null, "raman_active": true, "kinetic_energy": "F 100%"}, {"frequency_cm-1": 168, "symmetry": "Eg", "relative_intensity": null, "raman_active": true, "kinetic_energy": "F 86%"}, {"frequency_cm-1": 172, "symmetry": "Eu", "relative_intensity": null, "raman_active": false, "kinetic_energy": "F 68%, Na 27%"}, {"frequency_cm-1": 176, "symmetry": "T1u", "relative_intensity": 0, "raman_active": false, "kinetic_energy": "F 85%"}, {"frequency_cm-1": 178, "symmetry": "A2g", "relative_intensity": null, "raman_active": false, "kinetic_energy": "Na 60%, F 36%"}, {"frequency_cm-1": 182, "symmetry": "T1g", "relative_intensity": null, "raman_active": false, "kinetic_energy": "F 58%, Na 41%"}, {"frequency_cm-1": 185, "symmetry": "T2u", "relative_intensity": null, "raman_active": false, "kinetic_energy": "Na 68%, F 30%"}, {"frequency_cm-1": 193, "symmetry": "T2g", "relative_intensity": null, "raman_active": true, "kinetic_energy": "Na 89%"}, {"frequency_cm-1": 199, "symmetry": "Eu", "relative_intensity": null, "raman_active": false, "kinetic_energy": "Na 54%, F 42%"}, {"frequency_cm-1": 199, "symmetry": "T1u", "relative_intensity": 17, "raman_active": false, "kinetic_energy": "F 76%, Na 19%"}, {"frequency_cm-1": 199, "symmetry": "T1g", "relative_intensity": null, "raman_active": false, "kinetic_energy": "Na 82%, F 17%"}, {"frequency_cm-1": 206, "symmetry": "Eg", "relative_intensity": null, "raman_active": true, "kinetic_energy": "Na 59%, F 41%"}, {"frequency_cm-1": 207, "symmetry": "T2u", "relative_intensity": null, "raman_active": false, "kinetic_energy": "F 86%"}, {"frequency_cm-1": 209, "symmetry": "A1u", "relative_intensity": null, "raman_active": false, "kinetic_energy": "F 98%"}, {"frequency_cm-1": 210, "symmetry": "A2u", "relative_intensity": null, "raman_active": false, "kinetic_energy": "Na 66%, F 33%"}, {"frequency_cm-1": 215, "symmetry": "T1u", "relative_intensity": 0, "raman_active": false, "kinetic_energy": "F 52%, Na 40%"}, {"frequency_cm-1": 217, "symmetry": "T2u", "relative_intensity": null, "raman_active": false, "kinetic_energy": "F 85%"}, {"frequency_cm-1": 236, "symmetry": "T1g", "relative_intensity": null, "raman_active": false, "kinetic_energy": "F 92%"}, {"frequency_cm-1": 245, "symmetry": "Eu", "relative_intensity": null, "raman_active": false, "kinetic_energy": "F 74%, Fe 26%"}, {"frequency_cm-1": 246, "symmetry": "T2g", "relative_intensity": null, "raman_active": true, "kinetic_energy": "F 90%"}, {"frequency_cm-1": 247, "symmetry": "T1u", "relative_intensity": 0, "raman_active": false, "kinetic_energy": "F 50%, Fe 28%, Li 18%"}, {"frequency_cm-1": 247, "symmetry": "T1g", "relative_intensity": null, "raman_active": false, "kinetic_energy": "F 91%"}, {"frequency_cm-1": 247, "symmetry": "Eg", "relative_intensity": null, "raman_active": true, "kinetic_energy": "F 93%"}, {"frequency_cm-1": 252, "symmetry": "T1u", "relative_intensity": 5, "raman_active": false, "kinetic_energy": "F 71%, Fe 20%"}, {"frequency_cm-1": 256, "symmetry": "A2g", "relative_intensity": null, "raman_active": false, "kinetic_energy": "F 74%, Na 22%"}, {"frequency_cm-1": 259, "symmetry": "T2u", "relative_intensity": null, "raman_active": false, "kinetic_energy": "F 82%"}, {"frequency_cm-1": 260, "symmetry": "T1u", "relative_intensity": 29, "raman_active": false, "kinetic_energy": "F 73%, Fe 22%"}, {"frequency_cm-1": 263, "symmetry": "Eu", "relative_intensity": null, "raman_active": false, "kinetic_energy": "F 86%"}, {"frequency_cm-1": 265, "symmetry": "T2u", "relative_intensity": null, "raman_active": false, "kinetic_energy": "F 87%"}, {"frequency_cm-1": 268, "symmetry": "T2g", "relative_intensity": null, "raman_active": true, "kinetic_energy": "F 88%"}, {"frequency_cm-1": 273, "symmetry": "A1u", "relative_intensity": null, "raman_active": false, "kinetic_energy": "F 58%, Li 21%, Fe 21%"}, {"frequency_cm-1": 282, "symmetry": "T1g", "relative_intensity": null, "raman_active": false, "kinetic_energy": "F 91%"}, {"frequency_cm-1": 285, "symmetry": "T2g", "relative_intensity": null, "raman_active": true, "kinetic_energy": "F 95%"}, {"frequency_cm-1": 288, "symmetry": "Eg", "relative_intensity": null, "raman_active": true, "kinetic_energy": "F 98%"}, {"frequency_cm-1": 302, "symmetry": "Eu", "relative_intensity": null, "raman_active": false, "kinetic_energy": "F 82%"}, {"frequency_cm-1": 316, "symmetry": "A2u", "relative_intensity": null, "raman_active": false, "kinetic_energy": "F 55%, Fe 44%"}, {"frequency_cm-1": 318, "symmetry": "A1g", "relative_intensity": null, "raman_active": true, "kinetic_energy": "F 100%"}, {"frequency_cm-1": 324, "symmetry": "T2u", "relative_intensity": null, "raman_active": false, "kinetic_energy": "F 64%, Fe 25%"}, {"frequency_cm-1": 356, "symmetry": "T1g", "relative_intensity": null, "raman_active": false, "kinetic_energy": "F 83%, Li 16%", "motion": "stretches Fe–F"}, {"frequency_cm-1": 369, "symmetry": "T2g", "relative_intensity": null, "raman_active": true, "kinetic_energy": "F 85%, Li 15%", "motion": "stretches Fe–F"}, {"frequency_cm-1": 382, "symmetry": "T2g", "relative_intensity": null, "raman_active": true, "kinetic_energy": "F 86%", "motion": "stretches Fe–F"}, {"frequency_cm-1": 388, "symmetry": "T1g", "relative_intensity": null, "raman_active": false, "kinetic_energy": "F 58%, Li 41%"}, {"frequency_cm-1": 403, "symmetry": "Eg", "relative_intensity": null, "raman_active": true, "kinetic_energy": "F 94%", "motion": "stretches Fe–F"}, {"frequency_cm-1": 433, "symmetry": "T1u", "relative_intensity": 4, "raman_active": false, "kinetic_energy": "Fe 35%, Li 34%, F 31%", "motion": "stretches Fe–F"}, {"frequency_cm-1": 444, "symmetry": "Eg", "relative_intensity": null, "raman_active": true, "kinetic_energy": "F 100%", "motion": "stretches Fe–F"}, {"frequency_cm-1": 452, "symmetry": "T1u", "relative_intensity": 11, "raman_active": false, "kinetic_energy": "F 42%, Fe 38%, Li 19%", "motion": "stretches Fe–F"}, {"frequency_cm-1": 452, "symmetry": "A2g", "relative_intensity": null, "raman_active": false, "kinetic_energy": "F 56%, Li 43%"}, {"frequency_cm-1": 457, "symmetry": "T2g", "relative_intensity": null, "raman_active": true, "kinetic_energy": "F 65%, Li 35%"}, {"frequency_cm-1": 458, "symmetry": "T2u", "relative_intensity": null, "raman_active": false, "kinetic_energy": "F 53%, Fe 34%", "motion": "stretches Fe–F"}, {"frequency_cm-1": 462, "symmetry": "Eu", "relative_intensity": null, "raman_active": false, "kinetic_energy": "F 63%, Fe 32%", "motion": "stretches Fe–F"}, {"frequency_cm-1": 466, "symmetry": "T1g", "relative_intensity": null, "raman_active": false, "kinetic_energy": "F 61%, Li 39%", "motion": "stretches Li–F"}, {"frequency_cm-1": 472, "symmetry": "T2u", "relative_intensity": null, "raman_active": false, "kinetic_energy": "F 38%, Li 37%, Fe 24%", "motion": "stretches Fe–F and Li–F"}, {"frequency_cm-1": 480, "symmetry": "T1u", "relative_intensity": 100, "raman_active": false, "kinetic_energy": "Li 58%, F 39%", "motion": "stretches Li–F"}, {"frequency_cm-1": 481, "symmetry": "T1u", "relative_intensity": 19, "raman_active": false, "kinetic_energy": "F 57%, Fe 25%, Li 17%", "motion": "stretches Fe–F"}, {"frequency_cm-1": 483, "symmetry": "T2g", "relative_intensity": null, "raman_active": true, "kinetic_energy": "Li 74%, F 26%", "motion": "stretches Li–F"}, {"frequency_cm-1": 485, "symmetry": "T1g", "relative_intensity": null, "raman_active": false, "kinetic_energy": "F 53%, Li 46%", "motion": "stretches Li–F"}, {"frequency_cm-1": 485, "symmetry": "T2u", "relative_intensity": null, "raman_active": false, "kinetic_energy": "F 63%, Li 22%", "motion": "stretches Fe–F and Li–F"}, {"frequency_cm-1": 498, "symmetry": "T1u", "relative_intensity": 19, "raman_active": false, "kinetic_energy": "F 52%, Li 36%", "motion": "stretches Li–F and Fe–F"}, {"frequency_cm-1": 508, "symmetry": "T2u", "relative_intensity": null, "raman_active": false, "kinetic_energy": "Li 75%, F 18%", "motion": "stretches Li–F"}, {"frequency_cm-1": 512, "symmetry": "A2u", "relative_intensity": null, "raman_active": false, "kinetic_energy": "F 74%, Fe 26%", "motion": "stretches Fe–F"}, {"frequency_cm-1": 519, "symmetry": "T2g", "relative_intensity": null, "raman_active": true, "kinetic_energy": "Li 72%, F 28%", "motion": "stretches Li–F"}, {"frequency_cm-1": 525, "symmetry": "A1u", "relative_intensity": null, "raman_active": false, "kinetic_energy": "F 68%, Fe 24%", "motion": "stretches Fe–F"}, {"frequency_cm-1": 530, "symmetry": "Eu", "relative_intensity": null, "raman_active": false, "kinetic_energy": "Li 59%, F 33%", "motion": "stretches Li–F"}, {"frequency_cm-1": 537, "symmetry": "A1g", "relative_intensity": null, "raman_active": true, "kinetic_energy": "F 100%", "motion": "stretches Fe–F"}, {"frequency_cm-1": 547, "symmetry": "Eg", "relative_intensity": null, "raman_active": true, "kinetic_energy": "Li 86%", "motion": "stretches Li–F"}, {"frequency_cm-1": 548, "symmetry": "T1u", "relative_intensity": 15, "raman_active": false, "kinetic_energy": "Li 83%", "motion": "stretches Li–F"}, {"frequency_cm-1": 558, "symmetry": "T2u", "relative_intensity": null, "raman_active": false, "kinetic_energy": "F 58%, Fe 30%", "motion": "stretches Fe–F"}, {"frequency_cm-1": 561, "symmetry": "Eu", "relative_intensity": null, "raman_active": false, "kinetic_energy": "F 48%, Li 26%, Fe 24%", "motion": "stretches Fe–F"}, {"frequency_cm-1": 576, "symmetry": "T1g", "relative_intensity": null, "raman_active": false, "kinetic_energy": "F 66%, Li 33%", "motion": "stretches Li–F and Fe–F"}, {"frequency_cm-1": 591, "symmetry": "A1u", "relative_intensity": null, "raman_active": false, "kinetic_energy": "Li 70%, F 16%", "motion": "stretches Li–F"}, {"frequency_cm-1": 609, "symmetry": "A2g", "relative_intensity": null, "raman_active": false, "kinetic_energy": "F 51%, Li 48%", "motion": "stretches Li–F"}, {"frequency_cm-1": 620, "symmetry": "T2g", "relative_intensity": null, "raman_active": true, "kinetic_energy": "Li 53%, F 46%", "motion": "stretches Li–F"}]}, "structure": {"cell": {"a": 12.309}, "sites": [["Na", "24c", 0.125, 0, 0.25], ["Li", "24d", 0.375, 0, 0.25], ["Fe", "16a", 0, 0, 0], ["F", "96h", 0.0303, 0.0505, 0.6464]], "relaxed_in": "r²SCAN+U (U = 2.5 eV on Fe)", "starting_structure": "a measured one from the Crystallography Open Database"}, "ground_state": {"method": "r²SCAN+U", "program": "dft", "energy_above_hull_meV_per_atom": 0, "magnetic_order": "antiferromagnetic", "kind_of_order_is_decided_in_this_method": false}, "notes_on_the_results": {"notes": ["The Born charges, as means over directions and each element's atoms, are 1.08 for Na, 1.07 for Li, 3.11 for Fe and −1.06 for F. A line's dipole needn't follow from the mean Born charges, since their principal values run from −1.58 to −0.77 for F. A flat surface's strongest phonon polariton, at which the permittivity is −1, lies at 588 cm⁻¹.", "The remaining notes are on the crystal's structure and ground state.", "The magnetic order is undecided, since the lowest states are too close to rank with confidence.", "The gap depends on the order: in r²SCAN+U and on the same k-points, another state, with a net moment of 2.5 μB per formula unit, has a gap that is 0.09 eV narrower."]}, "run_times": {"this_property": ["r²SCAN+U finite-difference Γ-point phonons with their ground state (80 atoms, 3×3×3 k-mesh, spin-polarised): 1.9 h on 16 vCPUs (Intel Xeon).", "r²SCAN+U single point with Berry-phase polarisation, 32 runs (80 atoms, 3×3×3 k-mesh, spin-polarised): 50 s to 5.6 min each on 16 vCPUs, summing to 78 min.", "HSE06 single point (80 atoms, 2×2×2 k-mesh, spin-polarised): 4.3 min on 16 vCPUs (Intel Xeon).", "HSE06 DFPT permittivity and Born charges with their ground state (80 atoms, 2×2×2 k-mesh, further k-points of its own for the field's response, spin-polarised): 25 min on 32 vCPUs (Intel Xeon).", "Together these used 66 vCPU-hours."]}}